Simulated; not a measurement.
{"formula": "Mn5SiB2", "space_group": "I4/mcm", "property": "surface energy and work function", "of": {"face": "(1 0 1)", "terminations": ["Mn, with Si at 0.28 Å beneath it as cut", "B, with Mn at 0.42 Å beneath it as cut"]}, "method": {"name": "r²SCAN on a slab", "program": "dft", "known_error": "In our r²SCAN tests on four faces of Fe and Ni, work functions were 0.25 to 1.0 eV too low, and Fe's mean surface energy matched measurement; other magnets' are untested."}, "notes": ["The surface stress is rough: in our test on one face of a metal, it went from 0.8 to 1.9 N/m with the mesh and the thickness.", "The moments are sizes, for each element's outermost atoms, however deep those lie. Each is within a sphere whose radius is about 0.4 of its atom's shortest bond, so a change in that bond at the face changes the value by that alone.", "The slab's two sides differ, so its energy and stress are their means, and any pair of numbers is in the order of the terminations.", "The slab is bare and stoichiometric. A learned potential (PET-OMat) chose its cut and starting positions, from which r²SCAN relaxed it, with its middle held. A reconstruction may have been missed, and no other thickness was tried.", "The remaining notes are on the crystal's structure and ground state.", "r²SCAN can give a metal moments that are too large, or that the real one lacks, and can choose the wrong order."], "caution": "Some of these results are doubtful; see the notes after them.", "values": {"mean_surface_energy_J_per_m2": 2.44, "work_function_eV": [3.92, 4.52], "mean_tensile_surface_stress_averaged_over_directions_N_per_m": 0.9, "outer_atoms_move_out_from_slab_middle_A": [{"Mn": 0.05}, {"B": -0.14}], "moment_within_spheres_of_topmost_atoms_μB": [{"Mn": 3.52}, {"Mn": 3.4}], "their_moment_within_spheres_in_the_crystal_μB": [{"Mn": 2.39}, {"Mn": 2.39}]}, "structure": {"cell": {"a": 5.584, "c": 10.397}, "sites": [["Mn", "4c", 0, 0, 0], ["Mn", "16l", 0.1698, 0.6698, 0.1364], ["Si", "4a", 0, 0, 0.25], ["B", "8h", 0.3816, 0.8816, 0]], "relaxed_in": "r²SCAN", "starting_structure": "a calculated one from the Materials Project", "slab": {"atoms": 48, "thickness_A": 14.8, "surface_cell": {"a": 5.58, "b": 6.53, "gamma": 115.3}}}, "ground_state": {"method": "r²SCAN", "program": "dft", "energy_above_hull_meV_per_atom": 28, "magnetic_order": "ferromagnetic"}, "notes_on_the_results": {"notes": ["The slab was started in the crystal's magnetic order, and no other was tried, but the spins of some Mn atoms near a face turned over.", "The cut breaks 45.5 Mn–Mn (2.51 to 3.03 Å), 21.2 Mn–B (2.16 to 2.23 Å) and 15.2 Mn–Si (2.39 to 2.60 Å) bonds per nm², for the two new faces together.", "Another cut of this face, which the learned potential puts about as low or lower, wasn't calculated to the end or failed a check."]}, "run_times": {"this_property": ["The learned potential PET-OMat, first guess at the structure, which DFT may not use (16 atoms): 8 s on 4 vCPUs (Intel Xeon).", "The learned potential PET-OMat, screening and relaxations of candidate slabs, 3 runs (at most 96 atoms): from 1.8 min (1 face) to 4.3 min (13 faces) on 16 vCPUs (AMD EPYC), summing to 8.1 min.", "r²SCAN relaxation in a fixed cell, 3 runs (spin-polarised, cell with vacuum): from 2.8 min (32 atoms, 49 k-points, 5 steps) to 16 min (48 atoms, 36 k-points, 6 steps) on 16 vCPUs (AMD EPYC), summing to 22 min.", "r²SCAN relaxation in a fixed cell (48 atoms, 42 k-points, spin-polarised, cell with vacuum, 8 steps): 3.6 h on 32 vCPUs (Intel Xeon).", "r²SCAN single point, 7 runs (spin-polarised): from 79 s (32 atoms, 100 k-points, cell with vacuum) to 39 min (48 atoms, 90 k-points, cell with vacuum) on 16 vCPUs (AMD EPYC), summing to 72 min.", "r²SCAN relaxation in a fixed cell, with its SCF unconverged, 5 runs (spin-polarised, cell with vacuum): from 50 min (48 atoms, 42 k-points, 2 steps) to 8.6 h (96 atoms, 24 k-points) on 16 vCPUs (AMD EPYC), summing to 23 h.", "r²SCAN relaxation in a fixed cell, out of memory, 2 runs (96 atoms, spin-polarised, cell with vacuum): 8 s (24 k-points) and 8 s (18 k-points) on 32 vCPUs (AMD EPYC).", "r²SCAN relaxation in a fixed cell, unfinished (96 atoms, 28 k-points, spin-polarised, cell with vacuum): 6.4 h on 16 vCPUs (AMD EPYC).", "Together these used 613 vCPU-hours.", "These runs were for 7 cuts of its faces together."]}}